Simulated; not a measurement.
{"formula": "Ba3Rh4Sn16", "space_group": "I4/mmm", "property": "Bader charges", "method": {"name": "r²SCAN, with Bader's analysis of the density", "program": "our DFT code", "known_error": "In our tests on over 100 crystals, our DFT code's and VASP's mean charges of an element differed by 0.01 e in the median, and by about 0.3 e at most, in perchlorates, where our DFT code's match a calculation with all the electrons."}, "notes": ["Sites are numbered by element in the order of the structure's list, and are given only where an element's atoms differ by 0.05 e or more.", "A Bader charge is not an oxidation state: in a salt it's usually smaller, and in an alloy it also counts how the atoms share the space.", "Our own script averages the atoms' charges, and gives any maximum of the density on a bond between two like atoms of a non-metal or metalloid to those atoms.", "Electrons between the atoms, as in an electride, count as an atom's unless the density has a maximum there.", "The values leave out spin–orbit coupling.", "The remaining notes are on the crystal's structure and ground state.", "r²SCAN puts grey tin, the reference for Sn, about 0.1 eV per atom too far below white tin, the metal (against the real difference in Mehl et al., arXiv:2010.07168). So a metal's formation energy can be about 0.1 eV too high for each Sn atom, as our fit to measured intermetallics also finds, with a wide scatter. That changes its energy above the hull only where elemental Sn is a competing phase."], "structure": {"cell": {"a": 7.154, "c": 24.516}, "sites": [["Ba", "2a", 0, 0, 0], ["Ba", "4d", 0, 0.5, 0.25], ["Rh", "8g", 0, 0.5, 0.0889], ["Sn", "4e", 0, 0, 0.1976], ["Sn", "4e", 0, 0, 0.3108], ["Sn", "8j", 0.2136, 0.5, 0], ["Sn", "16m", 0.2433, 0.2433, 0.1241]], "relaxed_in": "r²SCAN", "starting_structure": "a guess, made by putting other elements into another crystal's structure, and relaxing or resizing it with learned potentials"}, "values": {"mean_charges_e": {"Ba": 1.31, "Rh": -0.99, "Sn": 0.0}, "charges_of_unlike_sites_e": {"Sn1": -0.58, "Sn2": -0.42, "Sn3": 0.17, "Sn4": 0.17}, "mean_basin_volumes_Å3": {"Ba": 29.8, "Rh": 23.0, "Sn": 27.9}}, "ground_state": {"method": "r²SCAN", "program": "our DFT code", "energy_above_hull_meV_per_atom": 44, "magnetic_order": "none"}, "run_times": {"this_property": ["Our DFT code, r²SCAN single point with Bader charges (23 atoms, 147 k-points): 36 s on 16 vCPUs (Intel Xeon)."]}}